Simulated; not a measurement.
{"material": "amorphous SiO₂/largely crystalline HfO₂ with an oxide layer of 75% Y and 25% Tl", "family": "dipole layers between amorphous silica and largely crystalline hafnia", "design": {"dopant": "Tl", "codopant": "Y", "share": 75}, "added_cations_1e14_per_cm2": {"Tl": 1.81, "Y": 5.44}, "method": "Learned potentials made this structure. NEP89 quenched the two films, and PET-MAD relaxed them, and then, with every mass set to 25 u, melted the middle of the stack at 5000 K, held it at 3200 K for 4.5 ps, cooled it to 1400 K in 9 ps and then to 100 K, and relaxed it. r²SCAN at 500 eV (PAW, Γ point, dipole correction) then relaxed it for up to 12 steps, towards 0.12 eV/Å. Atoms tagged 0 stayed where the potentials put them, and those tagged 2 moved as one body. The undoped stacks' and crystalline oxides' values were calculated beforehand in the DFT code, with the same PAW files. A threshold shift is the vacuum step of a blank, which is the same stack with a layer of HfO₂, less this stack's.", "check_against_measurements": "This method missed its check: for six elements, differences between mean shifts were 0.32 V off, where 0.25 was allowed and predicting no change gives 0.44. That supports a large change's direction, and not its size. The other quantities are unchecked. No measured shift was compared for Tl. Measured with Y alone, in other stacks: −0.14 V for 0.1 nm of its oxide, and −0.22 V for 0.7 nm (Zheng et al., IEEE Transactions on Electron Devices, 2022).", "limits": "There is no silicon channel, gate metal or fixed charge, and the layer was put at the interface by hand. The potentials have no explicit long-range electrostatics. PET-MAD's energies favour large dipoles more than r²SCAN's do, so it probably exaggerates differences between layers. The slab's free faces can set its gap. The melt's height is fixed by an assumed volume for each oxide, which the added thickness mostly repeats.", "note": "This is one small glass. Its step scatters from glass to glass by 0.6 to 1.2 V, depending on the layer, so only the mean of many is a prediction. A state's shares are as the DFT code divides it among the atoms, and another division would give other shares.", "zero_of_the_shifts": "The blank only adds HfO₂ to HfO₂, which should shift nothing, yet its vacuum step lies 0.26 ± 0.05 V from that of the stack with no layer, for an unknown cause. So the zero of these shifts is unsure by about that much, and those from the blank were mostly more negative than the measured ones.", "threshold_shift_of_all_cells_V": {"mean": -0.614, "standard_error": 0.071, "cells": 126, "mean_from_the_stack_with_no_layer": -0.345}, "r2SCAN": {"vacuum_step_hafnia_less_silica_eV": -0.929, "slab_gap_eV": 3.804, "highest_filled_state_shares": {"Si": 0.01, "O": 0.71, "Hf": 0.01, "Y": 0.03, "Tl": 0.24}, "lowest_empty_state_shares": {"Si": 0.01, "O": 0.39, "Hf": 0.13, "Y": 0.09, "Tl": 0.37}, "threshold_shift_V": 0.308, "largest_force_left_eV_per_angstrom": 0.096, "dopants": {"Tl": {"effective_coordination_number": 4.22, "oxygen_bond_angstrom": 2.721, "share_of_its_oxygens_on_Si": 0.67, "share_of_its_oxygens_on_Hf": 0.33}, "Y": {"effective_coordination_number": 5.46, "oxygen_bond_angstrom": 2.275, "share_of_its_oxygens_on_Si": 0.27, "share_of_its_oxygens_on_Hf": 0.73}}, "Si_O_Si_bridges": 44, "oxygens_on_one_Si": 7, "O_O_bonds": 0}, "structure_from_the_learned_potentials": {"cell_angstrom": [10.5, 10.5, 30.0], "elements": "Si O O Si Si O O O O Si O O O Si O Si O Si O O O O Si O Si Si Si Si O O Si O O O Si Si Si Si O O O O Si O O O Si O O O O O O O O Si O O O O O O O O O Si O Si O Si O Si O O O Hf O O Hf O Hf Hf Hf O O Hf Hf O Hf O O O Hf O Hf O O O O O Hf Hf O O Hf O Hf O O O O O O Hf Hf O O Hf O O O O O Hf O Hf O O O Hf O Hf O O O Hf Hf O O Hf O O O O Y O Y O O Y Tl Tl Y Y O O O O O Y O O", "tags": "011110101110101011011100011100110011010010000101001111111101111000100001212211212121211222211211112122212211112111122122121122222212211212112121111111111111111111", "positions_angstrom": [[6.169, 8.598, 8.811], [2.55, 0.211, 15.938], [9.614, 3.158, 10.082], [9.738, 0.889, 11.902], [5.071, 6.236, 13.83], [3.147, 6.063, 7.052], [1.857, 6.062, 11.803], [7.966, 6.501, 6.309], [5.799, 8.263, 10.32], [0.233, 8.662, 12.831], [9.847, 7.336, 13.162], [3.481, 0.656, 8.472], [5.251, 5.767, 10.778], [1.668, 5.991, 7.742], [8.84, 2.181, 12.413], [1.436, 3.488, 6.443], [2.175, 3.694, 12.578], [1.805, 2.149, 12.968], [7.749, 8.847, 9.003], [0.834, 5.348, 14.092], [5.02, 1.082, 10.508], [3.408, 7.864, 10.818], [9.06, 3.06, 6.789], [9.16, 4.525, 7.433], [2.323, 1.757, 8.659], [8.845, 3.552, 11.472], [5.898, 4.542, 11.654], [1.928, 7.256, 10.729], [2.502, 4.258, 5.43], [5.231, 5.897, 5.652], [9.237, 8.373, 8.773], [7.33, 4.028, 11.135], [0.892, 1.212, 9.181], [1.892, 6.64, 9.222], [4.865, 7.299, 11.159], [9.785, 5.742, 13.51], [6.396, 6.218, 6.796], [2.272, 9.222, 15.398], [6.425, 4.864, 7.733], [9.197, 1.808, 7.822], [5.668, 6.714, 15.212], [5.918, 7.503, 7.652], [6.14, 3.351, 7.156], [2.119, 2.193, 7.107], [5.834, 2.175, 8.226], [2.957, 2.638, 9.919], [3.899, 4.96, 6.079], [3.505, 5.674, 13.903], [10.445, 3.09, 5.848], [4.702, 3.563, 6.407], [1.301, 9.011, 14.031], [1.232, 2.176, 14.441], [0.894, 8.376, 11.342], [9.591, 4.811, 12.177], [5.123, 7.481, 12.75], [3.951, 2.141, 11.144], [4.824, 3.377, 11.645], [9.232, 0.64, 10.37], [7.493, 2.953, 6.274], [3.236, 1.463, 12.459], [9.709, 9.96, 12.706], [10.478, 9.199, 8.524], [9.667, 5.165, 17.23], [9.209, 6.753, 8.64], [0.376, 6.528, 6.822], [5.028, 0.92, 8.89], [9.045, 3.467, 20.93], [9.854, 1.72, 9.304], [5.696, 10.062, 8.39], [9.309, 6.097, 7.192], [1.32, 4.409, 7.803], [2.159, 5.195, 13.11], [7.356, 10.106, 22.752], [5.616, 0.944, 20.406], [2.102, 2.371, 24.518], [5.606, 3.742, 23.043], [5.665, 6.033, 17.605], [1.657, 8.447, 16.733], [3.858, 6.326, 24.145], [2.125, 8.309, 20.689], [2.106, 3.741, 23.045], [5.632, 10.139, 18.816], [9.105, 8.992, 23.045], [3.725, 0.686, 18.735], [5.608, 5.18, 24.569], [7.326, 2.206, 20.469], [0.178, 7.403, 20.555], [7.354, 7.58, 22.561], [0.358, 6.327, 24.145], [0.353, 7.579, 22.561], [9.106, 7.622, 24.518], [5.598, 8.702, 20.878], [0.221, 7.017, 17.317], [5.608, 10.431, 24.568], [2.002, 4.412, 18.614], [0.194, 0.613, 18.796], [0.599, 5.943, 19.271], [7.399, 3.632, 18.888], [2.103, 7.621, 24.52], [9.023, 2.379, 16.013], [2.105, 8.991, 23.047], [7.358, 6.327, 24.145], [3.85, 7.579, 22.562], [5.434, 3.384, 17.011], [0.356, 1.078, 24.143], [0.356, 10.105, 22.755], [0.37, 2.021, 20.442], [7.317, 8.912, 18.923], [2.048, 0.839, 20.638], [9.233, 7.731, 16.312], [0.352, 2.329, 22.559], [9.072, 6.177, 20.88], [0.207, 3.394, 18.976], [9.176, 4.809, 19.301], [7.36, 7.377, 20.34], [9.106, 10.43, 24.569], [3.849, 2.329, 22.559], [5.411, 4.588, 18.885], [0.358, 4.856, 22.756], [2.106, 10.43, 24.569], [2.076, 3.442, 20.849], [5.603, 2.372, 24.514], [3.51, 5.818, 19.194], [4.086, 7.39, 20.38], [2.109, 5.179, 24.57], [3.856, 1.078, 24.143], [9.103, 2.372, 24.514], [3.856, 4.855, 22.755], [5.604, 7.622, 24.517], [9.106, 3.743, 23.043], [8.001, 6.368, 18.687], [7.357, 1.078, 24.142], [3.855, 10.105, 22.755], [9.07, 0.939, 20.802], [3.766, 3.28, 18.897], [5.605, 8.993, 23.044], [3.746, 1.99, 20.467], [7.351, 2.331, 22.558], [5.594, 3.446, 20.861], [9.038, 10.085, 19.323], [9.107, 5.181, 24.569], [9.096, 8.757, 20.923], [7.357, 4.858, 22.753], [7.578, 0.936, 18.77], [7.184, 2.176, 17.015], [4.144, 8.53, 18.627], [3.873, 6.969, 16.846], [10.498, 8.48, 18.827], [5.758, 6.148, 20.386], [7.678, 6.271, 16.411], [5.409, 9.799, 14.226], [10.048, 0.252, 15.736], [3.727, 1.913, 16.893], [2.013, 9.835, 18.848], [0.759, 1.426, 11.956], [1.955, 3.162, 17.028], [1.923, 5.797, 17.001], [5.692, 0.461, 16.968], [8.813, 5.295, 14.67], [0.177, 3.688, 15.802], [3.661, 8.443, 15.143], [6.004, 5.07, 13.183]]}, "structure_after_r2SCAN": {"cell_angstrom": [10.5, 10.5, 30.0], "elements": "Si O O Si Si O O O O Si O O O Si O Si O Si O O O O Si O Si Si Si Si O O Si O O O Si Si Si Si O O O O Si O O O Si O O O O O O O O Si O O O O O O O O O Si O Si O Si O Si O O O Hf O O Hf O Hf Hf Hf O O Hf Hf O Hf O O O Hf O Hf O O O O O Hf Hf O O Hf O Hf O O O O O O Hf Hf O O Hf O O O O O Hf O Hf O O O Hf O Hf O O O Hf Hf O O Hf O O O O Y O Y O O Y Tl Tl Y Y O O O O O Y O O", "tags": "011110101110101011011100011100110011010010000101001111111101111000100001212211212121211222211211112122212211112111122122121122222212211212112121111111111111111111", "positions_angstrom": [[6.169, 8.598, 8.811], [2.197, -0.078, 15.897], [9.549, 3.134, 10.072], [9.592, 0.797, 11.848], [4.926, 6.144, 13.799], [3.147, 6.063, 7.052], [1.887, 6.042, 11.777], [7.966, 6.501, 6.309], [5.761, 8.201, 10.301], [0.004, 8.534, 12.764], [9.592, 7.222, 13.08], [3.481, 0.656, 8.472], [5.112, 5.729, 10.747], [1.668, 5.991, 7.742], [8.684, 2.093, 12.342], [1.436, 3.488, 6.443], [1.958, 3.622, 12.469], [1.664, 2.072, 12.902], [7.749, 8.847, 9.003], [0.707, 5.314, 14.008], [4.997, 1.099, 10.505], [3.327, 7.935, 10.794], [9.06, 3.06, 6.789], [9.16, 4.525, 7.433], [2.323, 1.757, 8.659], [8.707, 3.481, 11.426], [5.788, 4.515, 11.622], [1.874, 7.252, 10.721], [2.502, 4.258, 5.43], [5.231, 5.897, 5.652], [9.235, 8.378, 8.753], [7.196, 3.962, 11.061], [0.892, 1.212, 9.181], [1.892, 6.64, 9.222], [4.758, 7.279, 11.125], [9.641, 5.64, 13.469], [6.396, 6.218, 6.796], [1.962, 8.926, 15.382], [6.425, 4.864, 7.733], [9.197, 1.808, 7.822], [5.496, 6.62, 15.193], [5.918, 7.503, 7.652], [6.14, 3.351, 7.156], [2.119, 2.193, 7.107], [5.834, 2.175, 8.226], [2.947, 2.658, 9.893], [3.899, 4.96, 6.079], [3.405, 5.465, 13.885], [10.445, 3.09, 5.848], [4.702, 3.563, 6.407], [1.039, 8.798, 13.992], [1.113, 2.091, 14.384], [0.73, 8.27, 11.304], [9.45, 4.729, 12.131], [4.929, 7.394, 12.732], [3.886, 2.117, 11.14], [4.71, 3.352, 11.719], [9.172, 0.602, 10.288], [7.493, 2.953, 6.274], [3.102, 1.412, 12.389], [9.513, 9.852, 12.617], [10.475, 9.186, 8.454], [9.32, 4.842, 17.206], [9.209, 6.753, 8.64], [0.376, 6.528, 6.822], [5.028, 0.92, 8.89], [8.656, 3.047, 20.883], [9.854, 1.72, 9.304], [5.696, 10.062, 8.39], [9.309, 6.097, 7.192], [1.32, 4.409, 7.803], [2.036, 5.103, 13.057], [6.963, 9.646, 22.714], [5.243, 0.535, 20.35], [1.709, 1.911, 24.48], [5.213, 3.282, 23.004], [5.285, 5.601, 17.49], [1.294, 8.146, 16.686], [3.465, 5.866, 24.107], [1.744, 7.911, 20.67], [1.713, 3.281, 23.007], [5.248, 9.758, 18.757], [8.712, 8.532, 23.007], [3.352, 0.321, 18.683], [5.215, 4.721, 24.531], [6.947, 1.803, 20.419], [-0.208, 7.004, 20.523], [6.961, 7.12, 22.523], [-0.035, 5.868, 24.107], [-0.04, 7.12, 22.523], [8.712, 7.162, 24.48], [5.214, 8.269, 20.854], [-0.115, 6.698, 17.291], [5.214, 9.971, 24.53], [1.62, 4.048, 18.583], [-0.193, 0.233, 18.76], [0.241, 5.573, 19.236], [7.022, 3.246, 18.839], [1.71, 7.161, 24.482], [8.702, 2.153, 15.958], [1.712, 8.532, 23.008], [6.964, 5.867, 24.106], [3.457, 7.12, 22.524], [5.088, 2.975, 16.951], [-0.037, 0.618, 24.105], [-0.037, 9.645, 22.717], [-0.021, 1.623, 20.4], [6.925, 8.53, 18.898], [1.67, 0.445, 20.593], [8.884, 7.435, 16.33], [-0.041, 1.869, 22.521], [8.692, 5.765, 20.835], [-0.169, 3.025, 18.964], [8.794, 4.421, 19.262], [6.974, 6.979, 20.305], [8.713, 9.97, 24.53], [3.456, 1.869, 22.521], [5.04, 4.199, 18.822], [-0.036, 4.396, 22.718], [1.713, 9.97, 24.531], [1.702, 3.033, 20.81], [5.21, 1.912, 24.476], [3.14, 5.448, 19.131], [3.702, 6.987, 20.347], [1.716, 4.719, 24.532], [3.463, 0.618, 24.105], [8.71, 1.912, 24.476], [3.463, 4.396, 22.717], [5.21, 7.162, 24.479], [8.713, 3.283, 23.005], [7.602, 5.98, 18.647], [6.964, 0.619, 24.103], [3.462, 9.645, 22.717], [8.678, 0.518, 20.773], [3.386, 2.91, 18.844], [5.212, 8.533, 23.006], [3.376, 1.605, 20.414], [6.958, 1.872, 22.52], [5.202, 3.021, 20.812], [8.652, 9.691, 19.294], [8.714, 4.721, 24.53], [8.702, 8.341, 20.88], [6.964, 4.398, 22.715], [7.22, 0.563, 18.708], [6.846, 1.805, 16.939], [3.774, 8.147, 18.597], [3.527, 6.616, 16.807], [10.144, 8.115, 18.813], [5.379, 5.744, 20.305], [7.372, 5.941, 16.384], [5.201, 9.534, 14.439], [9.807, 0.033, 15.76], [3.336, 1.6, 16.848], [1.646, 9.461, 18.854], [0.616, 1.302, 11.931], [1.556, 2.842, 17.0], [1.564, 5.469, 16.952], [5.334, 0.072, 16.914], [8.72, 5.092, 14.634], [-0.151, 3.476, 15.691], [3.339, 8.133, 15.149], [5.951, 5.057, 13.142]]}, "run_times": ["melt and quench of 2 cells with the learned potential PET-MAD, 64 runs (162 atoms): 1,993 to 5,493 s each on 4 vCPUs (AMD EPYC, Intel Xeon).", "r²SCAN relaxation, 126 runs (162 atoms): 98 to 1,571 s each on 16 vCPUs (AMD EPYC, Intel Xeon).", "HSE06 single point, 3 runs (162 atoms): 834 to 1,563 s each on 16 vCPUs (Intel Xeon)."]}